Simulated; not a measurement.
{"formula": "PtGe2Te2S2", "space_group": "C2/m", "property": "lattice thermal conductivity", "of": {"temperature_K": 300}, "method": {"name": "the phonons' Boltzmann equation with three-phonon, four-phonon and isotope scattering, and wave-like tunnelling between branches, on forces from r²SCAN+rVV10", "program": "The DFT code, phono3py 4.13 and FourPhonon 1.3, with our own scripts for the force constants", "known_error": "In our test of r²SCAN+rVV10 near 300 K on 14 crystals of layers or chains, and none of molecules, it was typically a factor of 1.4 from the measured value, and mostly too high."}, "notes": ["The conductivity is a mean over directions, for the perfect lattice as it is at 0 K, whether or not that survives to this temperature.", "The force constants were fitted to the forces in 206 randomly displaced supercells, without the long-range forces of Born charges, for which the crystal's gap in r²SCAN+rVV10 is too narrow.", "Across weak bonds the value is the least sure: in three layered crystals, other random supercells moved it by 11 to 24%, and the ratio of the best direction to the worst by up to 37%.", "The strongest bonds set the cubic forces' share, which says little of a loosely held atom.", "The carriers' medians are weighted by the heat that each mode carries, and that of the free path needn't be the product of the other two. These medians follow whichever modes still carry the heat, so more scattering can raise them.", "The carriers' speed along a direction is only its part that way, and the figures that name no direction are of the mean.", "Branches are counted from the lowest at each wavevector.", "The phonons' mesh has 1,862 wavevectors, and a listed mode's share of the heat is that of all its equivalent wavevectors together. The modes nearest Γ also stand for the longer waves that the mesh misses, so their shares, and those of the lowest frequencies, depend on the mesh.", "Tunnelling between branches is in the conductivity, and is left out of the shares of the heat and of the medians.", "The grains' walls are taken to scatter every phonon. The values by axis within one grain include tunnelling.", "The crystal is taken as perfectly ordered, and any mixing of its elements on one kind of site, as in a solid solution, would usually lower the conductivity, and greatly if their masses differ widely.", "Wavevectors q are in the reciprocal axes of the conventional cell.", "The values leave out spin–orbit coupling.", "The remaining notes are on the crystal's structure and ground state.", "Without spin–orbit coupling, a narrow gap in r²SCAN+rVV10 of a compound of Sb, Te, Hg or Tl can be too wide as well as too narrow."], "structure": {"cell": {"a": 11.45, "b": 3.726, "c": 8.765, "beta": 117.66}, "sites": [["Pt", "2a", 0, 0, 0], ["Ge", "4i", 0.2424, 0, 0.1969], ["Te", "4i", 0.4772, 0, 0.1997], ["S", "4i", 0.1907, 0, 0.6221]], "relaxed_in": "r²SCAN+rVV10", "starting_structure": "a calculated one from the Alexandria database"}, "values": {"conductivity_W_per_m_K": 11, "conductivity_by_axis_W_per_m_K": {"a": 13, "b": 18, "c": 4.1}, "principal_conductivities_W_per_m_K": [1.9, 13, 18], "isotopically_pure_conductivity_W_per_m_K": 11, "conductivity_in_100_nm_grains_W_per_m_K": 5.7, "conductivity_by_axis_within_one_100_nm_grain_W_per_m_K": {"a": 6.3, "b": 9.8, "c": 2.0}, "frequency_below_which_heat_is_carried_in_100_nm_grains_cm-1": {"50%": 61, "90%": 134}, "percent_of_heat_by_the_lowest_three_branches_in_100_nm_grains": 65, "lattice_thermal_diffusivity_mm2_per_s": 6.6, "isochoric_heat_capacity_MJ_per_m3_K": 1.64, "heat_carriers": {"median_free_path_nm": 82, "median_speed_km_per_s": 2.0, "median_lifetime_ps": 39, "percent_of_heat_capacity_that_carries_half_the_heat": 2.0}, "heat_carriers_along_the_best_direction": {"median_speed_km_per_s": 1.6, "median_lifetime_ps": 31, "percent_of_heat_capacity_that_carries_half_the_heat": 2.0}, "heat_carriers_along_the_worst_direction": {"median_speed_km_per_s": 1.1, "median_lifetime_ps": 93, "percent_of_heat_capacity_that_carries_half_the_heat": 0.18}, "frequency_below_which_heat_is_carried_cm-1": {"50%": 43, "90%": 116}, "percent_of_heat_by_frequency_cm-1": {"0 to 20": 18, "20 to 40": 26, "40 to 60": 24, "60 to 80": 11, "80 to 100": 6, "100 to 120": 6, "120 to 140": 4, "over 140": 4}, "percent_of_heat_by_branch": {"1": 24, "2": 27, "3": 27, "4": 5, "5": 2, "6": 3, "7 to 21": 12}, "modes_that_carry_the_most_heat": [{"branch": 3, "at": "q = (0, 1/19, 0)", "equivalent_wavevectors": 2, "frequency_cm-1": 20, "speed_km_per_s": 4.1, "lifetime_ps": 300, "percent_of_heat": 2.4}, {"branch": 3, "at": "q = (1/7, 1/19, 0)", "equivalent_wavevectors": 4, "frequency_cm-1": 26, "speed_km_per_s": 4.1, "lifetime_ps": 160, "percent_of_heat": 2.1}, {"branch": 3, "at": "q = (1/7, 0, −1/7)", "equivalent_wavevectors": 2, "frequency_cm-1": 19, "speed_km_per_s": 4.1, "lifetime_ps": 190, "percent_of_heat": 1.8}, {"branch": 3, "at": "q = (1/7, 0, 0)", "equivalent_wavevectors": 2, "frequency_cm-1": 19, "speed_km_per_s": 4.3, "lifetime_ps": 200, "percent_of_heat": 1.6}, {"branch": 2, "at": "q = (1/7, 0, 0)", "equivalent_wavevectors": 2, "frequency_cm-1": 10, "speed_km_per_s": 2.3, "lifetime_ps": 600, "percent_of_heat": 1.4}, {"branch": 3, "at": "q = (1/7, 1/19, −1/7)", "equivalent_wavevectors": 4, "frequency_cm-1": 30, "speed_km_per_s": 3.9, "lifetime_ps": 88, "percent_of_heat": 1.1}, {"branch": 2, "at": "q = (1/7, 1/19, 0)", "equivalent_wavevectors": 4, "frequency_cm-1": 17, "speed_km_per_s": 2.6, "lifetime_ps": 210, "percent_of_heat": 1.1}, {"branch": 2, "at": "q = (0, 1/19, 0)", "equivalent_wavevectors": 2, "frequency_cm-1": 13, "speed_km_per_s": 2.7, "lifetime_ps": 260, "percent_of_heat": 0.9}], "heat_capacity_weighted_anharmonic_linewidth_percent_of_frequency": 0.65, "cubic_forces_at_classical_thermal_displacements_percent_of_harmonic": 16, "four_phonon_percent_of_heat_carrying_phonons_scattering": 6, "tunnelling_percent_of_conductivity": 1}, "ground_state": {"method": "r²SCAN+rVV10", "program": "dft", "energy_above_hull_meV_per_atom": 98, "magnetic_order": "none"}, "notes_on_the_results": {"notes": ["The direction of the lowest principal value lies 1° from the normal to a and b.", "The conductivity would be 7% higher without four-phonon scattering, and 6% lower in the relaxation-time approximation.", "Our own correction for the longest sound waves, which phono3py's mesh samples poorly, gives 8% of the conductivity.", "By the fitted force constants, the lowest optical mode at Γ is 57 cm⁻¹, with 57% of its kinetic energy on Te and 38% on Ge; and the lowest mode of the waves that double the cell, at q = (0, 0, 1/2), is 23 cm⁻¹, moving the atoms mostly along a, with 42% of its kinetic energy on Te, 31% on Pt and 23% on Ge. Under 40 cm⁻¹ the fit can be off by tens of cm⁻¹, and can hide a weak instability. A mode can be low because its atoms are heavy, so these shares needn't show which atom is held most loosely.", "A separate calculation of its harmonic spectrum, by frozen waves, found no imaginary mode at its own wavevectors."]}, "run_times": {"this_property": ["Drawing of randomly displaced supercells: 1 s on 4 vCPUs (AMD EPYC).", "r²SCAN+rVV10 single point, 210 runs: from 7 s (21 atoms, 36 k-points) to 1.9 min (35 atoms, 60 k-points) on 16 vCPUs, summing to 93 min.", "phono3py and FourPhonon, phonon Boltzmann transport with three-phonon scattering and randomly sampled four-phonon processes, after a fit of force constants to given forces (7 atoms, 1,862 three-phonon q-points): 6.8 min on 16 vCPUs (Intel Xeon).", "Together these used 27 vCPU-hours."]}}